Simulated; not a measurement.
{"property": "XPS core-level shifts at a defect", "host": "α-quartz SiO₂", "formula": "SiO2", "space_group": "P3_221", "defect": "C on a site of O next to an interstitial H", "symbol": "C_O–H_i(+1)", "charge": 1, "series": ["Core-level shifts of the host's atoms around a guest on a site of O next to an interstitial H in α-quartz SiO₂"], "method": "Every value is calculated by DFT, and not measured, in the plane-wave PAW program VASP 6.6.1. The cell has 144 sites, on a lattice from r²SCAN in our DFT code, with one mean-value k-point, a cutoff of 410 eV and the PAW files C, H, O and Si_GW. The start is the lowest state of this charge in an earlier search of many sites, shapes and spins, in r²SCAN and HSE06. Its relaxation is in the meta-GGA r²SCAN, as a closed shell. That state's bonds, charges and core levels are used to choose at most three atoms, within 5.5 Å of the defect. On that structure, r²SCAN, the screened hybrid HSE06 and the GGA PBEsol give each one's binding energy as the difference of two total energies (ΔSCF), without and with a whole core hole. Its electron leaves the cell, the valence electrons relax, and the atoms and the other core electrons are held. The hole has no spin, and there is no spin–orbit coupling. Such an energy holds a constant of the PAW file, so only its shift is given, from a reference in the same supercell. Our own code aligns each cell with the perfect one by its far atoms' core levels, and takes out the potential of a charged defect's images, as Kumagai and Oba's point charges (Phys. Rev. B 89, 195205) in the crystal's calculated static permittivity. Bader charges are from critic2, with the smooth valence density summed in the whole density's basins, so they can differ from all-electron ones. The warm-ups start from neutral atoms' density, which in a charged cell draws a harmless warning from VASP's mixer (BRMIX).", "definitions": "A positive shift is to a higher binding energy. It's that between two peaks of one sample, with one Fermi level, in the limit of few defects. A defect that moves the Fermi level also moves all the peaks together, which isn't counted. A charged defect's own potential is counted, with no screening by free carriers or by a nearby defect of the other sign. The initial-state part is from the Kohn–Sham core level in the ground state, and the screening part is the rest, which is negative where the electrons screen the hole better than at the reference. The final state is the one that an SCF with a closed shell reached, and there are no satellites, widths or intensities. Few atoms lie beside a dilute defect, so a shift doesn't show that its peak could be seen. A small v is a vacancy.", "lab_check": "This method missed its lab check, whose mark was a mean miss of 25%. On 36 shifts of a host's atom with one or two known bonds changed, r²SCAN's mean miss was 0.63 eV, or 56% of the measured shifts' mean size (59% in HSE06 and 52% in PBEsol). Of the 34 that were measured at 0.3 eV or more, it gave 33 the right sign and 1 almost no shift, but it gave the smaller shift of Si–H in silicon the wrong sign. All are lines of O, C, Si, Ge or As, so no metal's line was checked, and none was measured at a lone defect in a bulk crystal. They are of the same bond at a surface, at an interface or in a film, where its strain, screening and charge differ. Our shift was too large in 13 of the 14 where our defect was charged (mostly O–H), and too small in 15 of the 22 where it was neutral. On 6 shifts between two forms of a guest, mostly in heavily doped or implanted samples, r²SCAN's mean miss was 2.55 eV (89%), with every sign right. Most of that miss is from two shifts in SiO₂ between forms of opposite charge, which it made about 2.5 times too large.", "known_error": "In our tests in r²SCAN, a cell about twice as large moved 35 shifts at 16 charged defects by a mean 0.02 eV (1.5% of their mean size) and at most 0.08, and 12 shifts at 6 neutral ones by a mean 0.04 eV (6%) and at most 0.15, at a deep defect in silicon. A cutoff of 600 eV with harder PAW files for the light elements moved 20 shifts by a mean 0.01 eV (0.7%). Like atoms' core levels in the perfect cells differ by up to 0.04 eV, and mostly by under 0.01, so a shift of under 0.1 eV means little. Searching 61 defects again, with three times the random moves, found a lower state at 7 of their 183 stable charges (4%).", "notes": ["H has no core level.", "In our tests on a few gas molecules, the frozen core of this PAW file for Si made Si 2p shifts about 10% larger than all-electron ΔSCF's in PySCF with bonds to F or Cl, and about 20% with bonds to O."], "lines": [{"line": "C 1s", "atom": "C1", "which": "the defect's own C", "neighbours_in_r²SCAN": "1 H at 1.09 Å and 2 Si at 1.87 Å", "Bader_charge_in_r²SCAN_e": -1.07, "against": "the line of C_Si(0) in the same crystal", "no_value": {"r²SCAN": "With the core hole, a level was partly filled."}}, {"line": "Si 2p", "atom": "Si3", "which": "the Si whose bonds the defect changes most, or one of several such, which is on or near a site of its own, 1.9 Å from the nearest part of the defect", "neighbours_in_r²SCAN": "3 O at 1.59 to 1.61 Å and 1 C at 1.87 Å", "Bader_charge_in_r²SCAN_e": 3.16, "against": "the line of Si in the perfect crystal", "note": "With the hole the lowest empty level lies only 0.07 eV in r²SCAN and 0.04 eV in PBEsol above the highest filled one, at this k-point, and the far atoms feel only part of the charge that they do of a hole in the perfect crystal (70% in PBEsol). So some charge may have fallen towards that hole, or another final state may lie close by, and this shift is less sure.", "shift_eV": {"r²SCAN": 0.75, "HSE06": 0.94, "PBEsol": 0.62}, "agreement_between_methods": "The three methods agree on the sign. They span 0.32 eV, or 42% of their mean size.", "parts_in_r²SCAN_eV": {"initial_state": 1.08, "screening": -0.33}, "alignment_and_images_included_in_r²SCAN_eV": 0.73, "reference_sites_in_r²SCAN": [{"neighbours": "4 O at 1.61 to 1.62 Å", "Bader_charge_e": 3.23}]}, {"line": "O 1s", "atom": "O7", "which": "of the O at and around the defect, the one with the largest initial-state shift, which is on or near a site of its own, 2.6 Å from the nearest part of the defect", "neighbours_in_r²SCAN": "2 Si at 1.61 to 1.64 Å", "Bader_charge_in_r²SCAN_e": -1.56, "against": "the line of O in the perfect crystal", "note": "With the hole the lowest empty level lies only 0.08 eV in PBEsol above the highest filled one, at this k-point. So some charge may have fallen towards that hole, or another final state may lie close by, and this shift is less sure.", "shift_eV": {"r²SCAN": 0.97, "HSE06": 1.05, "PBEsol": 0.89}, "agreement_between_methods": "The three methods agree on the sign. They span 0.16 eV, or 16% of their mean size.", "parts_in_r²SCAN_eV": {"initial_state": 1.5, "screening": -0.53}, "alignment_and_images_included_in_r²SCAN_eV": 0.72, "reference_sites_in_r²SCAN": [{"neighbours": "2 Si at 1.61 to 1.62 Å", "Bader_charge_e": -1.62}]}], "structure_in_r²SCAN": {"shape": "One C lies on a 2-fold site of O, with 1 H at 1.09 Å and 2 Si at 1.87 Å. One H lies between the sites, with 1 C at 1.09 Å, 3 O at 2.34 to 2.70 Å and 3 Si at 2.51 to 2.75 Å. Those two atoms are 1.09 Å apart.", "largest_force_eV_per_Å": 0.02, "triplet_above_the_closed_shell_at_this_structure_and_k_point_eV": 1.09, "nearest_and_most_shifted_atoms": {"columns": "atom, x, y and z (Å from the defect's middle), Bader charge (e), and initial-state shift (eV; C 1s, O 1s and Si 2p) from its own site in the perfect crystal, or for one of the defect's own atoms from its reference", "rows": ["C1 0.514 0.076 0.171 -1.07 -3.27", "H2 -0.514 -0.076 -0.171 +0.20 –", "Si3 0.698 1.465 1.404 +3.16 +1.08", "Si4 1.749 -1.124 -0.552 +3.16 +1.01", "O5 -2.296 -0.328 -1.670 -1.61 +0.90", "O6 -2.280 -1.566 0.619 -1.61 +0.90", "O7 -0.285 0.886 2.542 -1.56 +1.50", "O8 -1.714 2.145 -1.120 -1.62 +0.92", "O9 0.198 2.759 0.608 -1.58 +1.43", "Si10 -1.793 1.061 -2.326 +3.23 +0.87", "O11 2.546 -0.282 -1.654 -1.57 +1.46", "O12 0.875 -2.295 -1.190 -1.61 +1.04", "O13 2.665 -1.595 0.675 -1.59 +1.26", "O14 2.191 1.604 1.943 -1.61 +1.13", "O15 -0.298 0.815 -2.900 -1.61 +0.95", "Si16 -3.261 -0.965 -0.529 +3.23 +0.78"]}, "references": {"C_Si(0)": "One C lies on a 4-fold site of Si, with 4 O at 1.39 to 1.40 Å."}, "primitive_cell_Å": ["4.9192 0.0000 0.0000", "-2.4596 4.2602 0.0000", "0.0000 0.0000 5.4160"], "supercell_matrix": [[-2, 1, 0], [-2, -3, 0], [2, 1, 2]], "nearest_image_Å": 13}, "run_times": ["r²SCAN relaxation in VASP, with core levels and a triplet's single point, 2 runs (144 to 145 atoms): 675 to 1,079 s each on 16 vCPUs (AMD EPYC).", "r²SCAN relaxation of the perfect cell in VASP, with core levels and Bader charges (144 atoms): 271 s on 16 vCPUs (Intel Xeon).", "r²SCAN single point in VASP, and its Bader charges in critic2, 3 runs (144 to 145 atoms): 160 to 196 s each on 16 vCPUs (AMD EPYC).", "r²SCAN single points without a core hole and with each, in VASP, from a semilocal warm-up, 4 runs (144 to 145 atoms): 248 to 2,349 s each on 16 vCPUs (AMD EPYC, Intel Xeon).", "HSE06 single point without a core hole, in VASP, from a semilocal warm-up, 2 runs (144 to 145 atoms): 608 to 660 s each on 16 vCPUs (AMD EPYC).", "HSE06 single point with a core hole, in VASP, from a semilocal warm-up, 4 runs (144 to 145 atoms): 793 to 1,059 s each on 16 vCPUs (AMD EPYC, Intel Xeon).", "PBEsol single points without a core hole and with each, in VASP, from a semilocal warm-up, 3 runs (144 to 145 atoms): 152 to 776 s each on 16 vCPUs (AMD EPYC).", "PBEsol single point without a core hole, in VASP, from a semilocal warm-up (144 atoms): 74 s on 16 vCPUs (Intel Xeon)."]}